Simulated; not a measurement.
{"title": "On CdF₂(111), one Cd atom takes 1 CH₃ in exchange for the surface's halide", "sort": "ligand exchange", "process": "A model of a step in thermal atomic layer etching. Materials and reagents are varied systematically, so this pair needn't be a known or workable etch.", "surface": "CdF₂(111). The reacting atom is one of the top Cd atoms, chosen for its low coordination. It starts with 7 F as neighbours, of which no F is terminal.", "notation": "Each energy is that of its equation's right side less the left, so it's negative where energy is released. What isn't in square brackets is a gas.", "series": [{"series": "On fluorides and fluorinated surfaces, a metal atom takes 1 CH₃ in exchange for the surface's halide", "what_changes": "the surface", "here": "CdF₂(111)"}, {"series": "On the (111) face of a fluorite difluoride, a metal atom takes 1 CH₃ in exchange for the surface's halide", "what_changes": "the compound", "here": "CdF₂"}, {"series": "On CdF₂(111), one Cd atom takes 1 of an anionic ligand in exchange for the surface's halide", "what_changes": "the ligand", "here": "CH₃"}, {"series": "On CdF₂(111), one Cd atom takes one CH₃ after another", "what_changes": "their number", "here": 1}], "method": {"slab": "The slab was cut from the crystal, at r²SCAN+rVV10's lattice, as a stoichiometric and nonpolar one whose ending the learned potential PET-MAD chose. Both its sides were relaxed in r²SCAN+rVV10 before its lowest atoms were held. For this record DFT relaxed all but the 24 held atoms of the slab's 108 (Cd₃₆F₇₂), in a periodic cell of 13.14 by 13.14 Å at 60° (1.50 nm²) that is 27.5 Å high.", "dft": "Plane-wave PAW DFT in our DFT code, with a cutoff of 570 eV (around which the plane waves fade out), the Γ point alone, Gaussian smearing of 0.02 eV and a dipole correction. Each gas is one molecule in a box, at the same cutoff. Structures were converged on r²SCAN+rVV10's own forces, to 0.03 eV/Å unless a doubt says otherwise, by our optimiser, in which a learned potential only chooses the next point. Each energy is then a single point with a search for lower electronic states, magnetic ones included. The values in HSE06-D3(BJ), rev-vdW-DF2, RPBE and ωB97M-V are such single points on r²SCAN+rVV10's structures, and not those methods' own minima or saddles. RPBE has no dispersion term, so can put a state that dispersion binds, as it does a large adsorbed molecule, far too high. VASP 6.6.1 repeated r²SCAN+rVV10's single points, with its own PAW datasets and a cutoff of 600 eV.", "search": "Each changed surface was searched with the potential PET-MAD-S 1.6, learned from r²SCAN without spin, with D3(BJ) added, in 144 to 480 relaxations from random starts, short hot dynamics, ligands placed anew and hops of anions. Only forms in which every ligand is whole and bonded to the reacting atom, and no other metal atom has moved by over 1.6 Å, were counted. Those counts include a deeper search, from new starts and with more moves of anions, for the surface without its Cd atom and 2 F. The vacancy was also searched without the limit on moves, which gained 0.1 eV at most. Molecules' shapes and spins were searched with the learned potential OrbMol-v2. DFT relaxed the lowest one or few of each, and its own lowest is given. A lower form may exist.", "crystal": "The bulk crystal is CdF₂ in the space group Fm-3m, relaxed in r²SCAN+rVV10, with a 7×7×7 mesh of k-points."}, "known_errors": ["This sort missed our check against the temperatures at which chlorosilanes and TiCl₄ begin to etch fluoride powders, which tests only an order. Over 17 cases, the energy of an atom's whole removal from one flat face in r²SCAN+rVV10 put 28 of 38 like pairs (74%) in the measured order, where the mark was 75% and chance gives 50%. Those cases rest on seven slabs, and no other ligand or sort of surface was tested.", "A search with twice the effort and another seed led DFT to a form of one of the changed surfaces over 0.1 eV lower in 11 of 46 repeated cases (by up to 1.33 eV). Those repeats were made without any deeper search. On halides, slabs with 1.5 to 2.1 times the atoms changed 12 cases' energies by 0.076 eV on average (2.1% of their mean size), and by at most 0.22. VASP, on the same structures and where it found the same total moments, changed 26 cases' energies by 0.035 eV on average (1.3% of their mean size), and by at most 0.18. A finer k-mesh changed 24 cases' energies by 0.007 eV on average (0.2% of their mean size), and by at most 0.08.", "With two or more ligands on the atom, one search alone can miss a far lower form. ", "Molecules and crystals passed our check of the changes between like cases, against measured or tabulated enthalpies, which include the vibrations that these energies lack. r²SCAN+rVV10's mean errors, with their shares of the enthalpies' mean size, were 0.17 eV (5%) for 19 sublimations of halides, 0.10 eV (9%) for 13 gaseous dimers and adducts, 0.31 eV (33%) for 9 gas reactions that each exchange two to four F for Cl (half of it from InF₃ alone) and 0.33 eV (35%) for 4 reactions that form gaseous acetylacetonates. In the first two groups its values mostly lie above the enthalpies. On r²SCAN+rVV10's structures the four shares were 4, 8, 50 and 52% in HSE06-D3(BJ); 11, 10, 39 and 46% in rev-vdW-DF2; 43, 42, 41 and 53% in RPBE; 4, 5, 35 and 24% in ωB97M-V.", "Energies are electronic ones, extrapolated to no smearing, with no zero-point, thermal or entropy terms and no spin–orbit coupling. They hold for this slab and coverage, and the slab's size wasn't varied for this case.", "These are differences between minima. No barrier was calculated, nor any decomposition of the ligands, and each gas is the one written molecule, though some would condense or form larger ones."], "values": [{"quantity": "energy to take up the last ligand from its acid", "definition": "[the starting surface] + CH₄ → [the surface with 1 CH₃ on its Cd atom and 1 F fewer] + HF", "eV": {"r²SCAN+rVV10": 2.14, "HSE06-D3(BJ)": 1.91, "rev-vdW-DF2": 1.9, "RPBE": 2.04, "ωB97M-V": 2.13, "r²SCAN+rVV10 in VASP": 2.12}, "agreement": "The 4 methods with dispersion agree on the sign, and span 0.24 eV, or 11% of r²SCAN+rVV10's value. RPBE, without dispersion, has the same sign as r²SCAN+rVV10."}, {"quantity": "energy for the atom to leave with its ligands", "definition": "[the surface with 1 CH₃ on its Cd atom and 1 F fewer] → [the surface without its Cd atom and 2 F] + CdF(CH₃)", "eV": {"r²SCAN+rVV10": 3.11, "HSE06-D3(BJ)": 2.66, "rev-vdW-DF2": 2.27, "RPBE": 0.82, "ωB97M-V": 3.03, "r²SCAN+rVV10 in VASP": 3.08}, "agreement": "The 4 methods with dispersion agree on the sign, and span 0.84 eV, or 27% of r²SCAN+rVV10's value. RPBE, without dispersion, has the same sign as r²SCAN+rVV10."}, {"quantity": "energy for the atom to leave as its plain halide", "definition": "[the starting surface] → [the surface without its Cd atom and 2 F] + CdF₂", "eV": {"r²SCAN+rVV10": 4.79, "HSE06-D3(BJ)": 4.23, "rev-vdW-DF2": 3.79, "RPBE": 2.42, "ωB97M-V": 4.73, "r²SCAN+rVV10 in VASP": 4.75}, "agreement": "The 4 methods with dispersion agree on the sign, and span 1.00 eV, or 21% of r²SCAN+rVV10's value. RPBE, without dispersion, has the same sign as r²SCAN+rVV10."}, {"quantity": "energy of the whole removal from this site", "definition": "[the starting surface] + CH₄ → [the surface without its Cd atom and 2 F] + CdF(CH₃) + HF", "eV": {"r²SCAN+rVV10": 5.25, "HSE06-D3(BJ)": 4.57, "rev-vdW-DF2": 4.17, "RPBE": 2.86, "ωB97M-V": 5.15, "r²SCAN+rVV10 in VASP": 5.21}, "agreement": "The 4 methods with dispersion agree on the sign, and span 1.08 eV, or 21% of r²SCAN+rVV10's value. RPBE, without dispersion, has the same sign as r²SCAN+rVV10."}, {"quantity": "energy of the whole removal from the bulk crystal", "definition": "[one Cd atom's share of the bulk crystal] + CH₄ → CdF(CH₃) + HF", "eV": {"r²SCAN+rVV10": 3.78, "HSE06-D3(BJ)": 3.3, "rev-vdW-DF2": 2.91, "RPBE": 1.95, "ωB97M-V": 3.64}, "agreement": "The 4 methods with dispersion agree on the sign, and span 0.87 eV, or 23% of r²SCAN+rVV10's value. RPBE, without dispersion, has the same sign as r²SCAN+rVV10."}, {"quantity": "energy to take up the last ligand from another reagent", "definition": "[the starting surface] + Al(CH₃)₃ → [the surface with 1 CH₃ on its Cd atom and 1 F fewer] + AlF(CH₃)₂", "eV": {"r²SCAN+rVV10": -0.03, "HSE06-D3(BJ)": -0.13, "rev-vdW-DF2": -0.21, "RPBE": -0.02, "ωB97M-V": 0.01, "r²SCAN+rVV10 in VASP": -0.05}, "agreement": "The 4 methods with dispersion lie on both sides of zero, and span 0.22 eV."}, {"quantity": "energy of the whole removal from this site by that reagent", "definition": "[the starting surface] + Al(CH₃)₃ → [the surface without its Cd atom and 2 F] + CdF(CH₃) + AlF(CH₃)₂", "eV": {"r²SCAN+rVV10": 3.08, "HSE06-D3(BJ)": 2.53, "rev-vdW-DF2": 2.06, "RPBE": 0.8, "ωB97M-V": 3.04, "r²SCAN+rVV10 in VASP": 3.03}, "agreement": "The 4 methods with dispersion agree on the sign, and span 1.02 eV, or 33% of r²SCAN+rVV10's value. RPBE, without dispersion, has the same sign as r²SCAN+rVV10."}], "notes": ["In the search for the surface with 1 CH₃ on its Cd atom and 1 F fewer, the learned potential met a form 1.44 eV below its own lowest, in which a ligand broke up or bonded to another atom than a metal's, and which DFT didn't calculate. That form was passed over, so the state may be metastable."], "states": {"about": "All of these are r²SCAN+rVV10's, unless a key names another method. An atom's number is its place in the cell, and a bonded neighbour is any atom within about 1.3 times the sum of the covalent radii. A slab's gap and edges are those of the whole thin slab at its k-points, surface states and underside included, so they aren't the material's own. Where a molecule has no bound empty level, its LUMO is a state of its box. The dipole is the whole cell's, and is positive where its positive end is on top. Numbers differ from state to state. Positions are those of the reacting atom, its ligands and their bonded neighbours, or of the atoms around a vacancy, with the vacuum along +z.", "each": [{"state": "the starting surface", "formula": "Cd₃₆F₇₂", "bonded_neighbours_Å": {"Cd30": "F82 2.32, F85 2.32, F83 2.33, F94 2.33, F49 2.33, F80 2.33, F92 2.33"}, "bonds_that_tie_it_to_the_surface_Å": {"Cd30": [2.32, 2.32, 2.33, 2.33, 2.33, 2.33, 2.33]}, "bader_charges_e": {"Cd30": 1.53}, "gap_eV": {"r²SCAN+rVV10": 3.99, "HSE06-D3(BJ)": 5.39}, "band_edges_from_the_vacuum_eV": {"r²SCAN+rVV10": {"highest_filled": -8.62, "lowest_empty": -4.63}, "HSE06-D3(BJ)": {"highest_filled": -9.58, "lowest_empty": -4.19}}, "dipole_e_Å": 0.01, "positions_Å": "Cd30 3.29 5.69 13.00; F49 1.09 5.69 12.21; F80 3.29 5.69 10.67; F82 4.38 3.79 12.22; F83 4.38 7.59 12.22; F85 2.19 7.59 13.78; F92 2.18 3.79 13.78; F94 5.47 5.69 13.78"}, {"state": "the surface with 1 CH₃ on its Cd atom and 1 F fewer", "formula": "Cd₃₆CH₃F₇₁", "other_starts_relaxed_by_dft_lie_higher_by_eV": [0.61, 0.76, 0.76], "bonded_neighbours_Å": {"Cd30": "C108 2.19, F81 2.28, F79 2.44, F93 2.46, F91 2.49, F82 2.51"}, "bonds_that_tie_it_to_the_surface_Å": {"Cd30": [2.28, 2.44, 2.46, 2.49, 2.51]}, "ligands'_bonds_to_metal_atoms_Å": ["CH₃: C108–Cd30 2.19"], "rise_from_its_starting_place_Å": 0.2, "bader_charges_e": {"Cd30": 1.24, "C108": -0.32, "sum over the ligands": -0.4}, "gap_eV": {"r²SCAN+rVV10": 1.81, "HSE06-D3(BJ)": 2.74}, "band_edges_from_the_vacuum_eV": {"r²SCAN+rVV10": {"highest_filled": -6.42, "lowest_empty": -4.61}, "HSE06-D3(BJ)": {"highest_filled": -6.93, "lowest_empty": -4.19}}, "dipole_e_Å": 0.01, "positions_Å": "Cd30 3.30 5.66 13.20; F79 3.28 5.70 10.76; F81 4.35 3.84 12.32; F82 4.40 7.71 12.24; F91 2.07 3.59 13.82; F93 5.69 5.70 13.81; C108 2.36 6.98 14.67; H109 3.03 7.14 15.52; H110 2.06 7.97 14.31; H111 1.47 6.48 15.06"}, {"state": "CH₄", "formula": "CH₄", "bonded_neighbours_Å": {"H1": "C2 1.09"}, "bader_charges_e": {"H1": -0.01, "C2": 0.02}}, {"state": "HF", "formula": "HF", "bonded_neighbours_Å": {"H1": "F2 0.92"}, "bader_charges_e": {"H1": 0.72, "F2": -0.72}}, {"state": "the surface without its Cd atom and 2 F", "formula": "Cd₃₅F₇₀", "other_starts_relaxed_by_dft_lie_higher_by_eV": [0.18, 0.27], "bonded_neighbours_Å": {"F79": "Cd29 2.22, Cd6 2.25, Cd28 2.25", "F82": "Cd30 2.22, Cd7 2.22, Cd29 2.38", "F48": "Cd24 2.19, Cd23 2.25, Cd6 2.33", "F81": "Cd34 2.19, Cd32 2.25, Cd28 2.33", "F90": "Cd32 2.18, Cd23 2.18", "Cd23": "F90 2.18, F48 2.25, F88 2.33, F73 2.34, F49 2.37, F78 2.39", "Cd32": "F90 2.18, F81 2.25, F93 2.33, F83 2.34, F80 2.37, F78 2.39", "Cd7": "F82 2.22, F44 2.24, F71 2.24, F86 2.27, F45 2.28, F91 2.31"}, "gap_eV": {"r²SCAN+rVV10": 3.49, "HSE06-D3(BJ)": 4.94}, "dipole_e_Å": 0.08, "positions_Å": "Cd7 3.45 9.62 12.95; Cd23 0.04 3.79 13.03; Cd32 3.27 1.93 13.03; F48 0.89 5.75 12.31; F79 3.29 5.69 10.60; F81 4.53 3.65 12.31; F82 4.47 7.74 12.34; F90 1.91 3.31 14.03"}, {"state": "CdF(CH₃)", "formula": "CdCH₃F", "bonded_neighbours_Å": {"Cd1": "F2 1.94, C3 2.08"}, "bader_charges_e": {"Cd1": 0.96, "F2": -0.72, "C3": -0.27}, "homo_lumo_gap_eV": {"r²SCAN+rVV10": 6.12, "HSE06-D3(BJ)": 6.71}, "positions_Å": "Cd1 8.93 8.52 7.51; F2 10.70 8.79 6.75; C3 7.04 8.25 8.33; H4 6.29 8.61 7.63; H5 6.88 7.19 8.52; H6 6.96 8.79 9.26"}, {"state": "CdF₂", "formula": "CdF₂", "bonded_neighbours_Å": {"Cd1": "F3 1.92, F2 1.92"}, "bader_charges_e": {"Cd1": 1.34, "F3": -0.67}}, {"state": "Al(CH₃)₃", "formula": "AlC₃H₉", "bonded_neighbours_Å": {"Al1": "C2 1.95, C10 1.95, C6 1.95"}, "bader_charges_e": {"Al1": 2.35, "C10": -0.75}}, {"state": "AlF(CH₃)₂", "formula": "AlC₂H₆F", "bonded_neighbours_Å": {"Al1": "F2 1.66, C3 1.94, C7 1.94"}, "bader_charges_e": {"Al1": 2.41, "F2": -0.89, "C7": -0.77}}]}, "run_times": ["r²SCAN+rVV10 relaxation in our DFT code, with the learned potential PET-MAD choosing the steps, 11 runs (105 to 111 atoms): 30 to 114 s each on 16 vCPUs (AMD EPYC).", "r²SCAN+rVV10 single point in our DFT code, with a search for lower electronic states, 11 runs (105 to 111 atoms): 50 to 76 s each on 16 vCPUs (AMD EPYC).", "search for low forms with the learned potential PET-MAD and D3(BJ), 5 runs (105 to 111 atoms): 1,483 to 3,679 s each on 16 vCPUs (AMD EPYC, Intel Xeon).", "search for low forms with the learned potential PET-MAD and D3(BJ) (108 atoms): 2,340 s on 32 vCPUs (AMD EPYC).", "rev-vdW-DF2 single point in our DFT code, with a search for lower electronic states, 4 runs (105 to 111 atoms): 38 to 62 s each on 16 vCPUs (AMD EPYC).", "RPBE single point in our DFT code, with a search for lower electronic states, 4 runs (105 to 111 atoms): 29 to 40 s each on 16 vCPUs (AMD EPYC).", "HSE06-D3(BJ) single point in our DFT code, with a search for lower electronic states, 3 runs (105 to 108 atoms): 15 to 16 s each on one H200.", "ωB97M-V single point in our DFT code, with a search for lower electronic states, 3 runs (105 to 108 atoms): 32 to 40 s each on one H200.", "HSE06-D3(BJ) single point in our DFT code, with a search for lower electronic states (111 atoms): 349 s on 16 vCPUs (AMD EPYC).", "ωB97M-V single point in our DFT code, with a search for lower electronic states (111 atoms): 1,020 s on 16 vCPUs (AMD EPYC).", "search for a molecule's low forms with the learned potential OrbMol-v2, 6 runs (2 to 13 atoms): 12 to 18 s each on 8 vCPUs (AMD EPYC).", "r²SCAN+rVV10 relaxation of a molecule in our DFT code, with the learned potential OrbMol-v2 choosing the steps, 6 runs (2 to 13 atoms): 12 to 28 s each on 16 vCPUs (AMD EPYC).", "r²SCAN+rVV10 single point of a molecule in our DFT code, with a search for lower electronic states, 6 runs (2 to 13 atoms): 32 to 50 s each on 8 vCPUs (AMD EPYC).", "rev-vdW-DF2 single point of a molecule in our DFT code, with a search for lower electronic states, 6 runs (2 to 13 atoms): 18 to 33 s each on 8 vCPUs (AMD EPYC).", "RPBE single point of a molecule in our DFT code, with a search for lower electronic states, 6 runs (2 to 13 atoms): 9 to 19 s each on 8 vCPUs (AMD EPYC).", "HSE06-D3(BJ) single point of a molecule in our DFT code, with a search for lower electronic states, 6 runs (2 to 13 atoms): 19 to 41 s each on 8 vCPUs (AMD EPYC).", "ωB97M-V single point of a molecule in our DFT code, with a search for lower electronic states, 3 runs (2 to 5 atoms): 61 to 72 s each on 8 vCPUs (AMD EPYC).", "a run of our DFT code that needed more memory, 3 runs (6 to 13 atoms): 31 to 49 s each on 8 vCPUs (AMD EPYC).", "ωB97M-V single point of a molecule in our DFT code, with a search for lower electronic states, 3 runs (6 to 13 atoms): 19 s each on one H200.", "r²SCAN+rVV10 single point of the bulk crystal in our DFT code, with a search for lower electronic states (3 atoms): 3 s on 16 vCPUs (AMD EPYC).", "rev-vdW-DF2 single point of the bulk crystal in our DFT code, with a search for lower electronic states (3 atoms): 5 s on 16 vCPUs (AMD EPYC).", "RPBE single point of the bulk crystal in our DFT code, with a search for lower electronic states (3 atoms): 4 s on 16 vCPUs (AMD EPYC).", "HSE06-D3(BJ) single point of the bulk crystal in our DFT code, with a search for lower electronic states (3 atoms): 40 s on 16 vCPUs (AMD EPYC).", "ωB97M-V single point of the bulk crystal in our DFT code, with a search for lower electronic states (3 atoms): 17 s on one H200."]}